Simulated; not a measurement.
{"formula": "Nb6VAu", "space_group": "Cmmm", "property": "orbital make-up of the electronic states", "method": {"name": "r²SCAN, with Löwdin's projections of the states", "program": "our DFT code", "known_error": "In our tests on 61 crystals, our DFT code and VASP agreed within 0.05 eV on a centre and 1 point on a share nine times in ten, but another choice of orbitals often changes a share by 10 to 60% of itself, and typically moves a centre by 0.1 eV, or by 0.3 for an early metal's d and 0.7 for a metal's p."}, "notes": ["Our DFT code projects the states on free atoms' orbitals, made orthogonal by Löwdin's method, and our own script averages over energy, so counts and shares are approximate.", "A shell's centre is the mean energy of the middle 80% of its filled states, over all its element's atoms, and its marks are the means around their 10% and 90% points. Its count includes its share of the bonds, so a formally empty shell has one too.", "Energies are from the Fermi level, and states are counted down to −12 eV, or −17 for Nb 4d and V 3d. A shell may have gaps between its marks, so its centre is a mean and needn't be a level. Weight in a distant band can pull a mark far out, and the centre too.", "Densities of states are of both spins, and are converged to about 5%, except beside narrow peaks and in dips. Those at the Fermi level are averaged over about 0.1 eV, so beside a steep edge they take in its tail.", "The rest of the states lies in shells that aren't named, such as most elements' outer s, or in no orbital, as between the atoms. Most metals' empty p shells aren't projected on, so their neighbours' counts and shares take in part of that weight.", "These states are calculated without spin–orbit coupling, which would split Au 5d.", "The remaining notes are on the crystal's structure and ground state.", "r²SCAN can give a metal moments that are too large, or that the real one lacks, and can choose the wrong order."], "caution": "The crystal's structure or ground state is in some doubt; see the notes after the results.", "values": {"filled_shells": {"Nb 4d": {"electrons_per_atom": 4.3, "centre_eV": -1.83, "lower_mark_eV": -4.0, "upper_mark_eV": -0.4}, "V 3d": {"electrons_per_atom": 3.9, "centre_eV": -1.22, "lower_mark_eV": -2.8, "upper_mark_eV": -0.2}, "Au 5d": {"electrons_per_atom": 9.4, "centre_eV": -5.62, "lower_mark_eV": -5.9, "upper_mark_eV": -4.1}}, "states_at_the_fermi_level_per_eV_per_atom": 0.9, "mean_states_per_eV_per_atom_in_ranges_from_the_fermi_level": {"−1.5 to 0 eV": 1.27, "−0.3 to 0 eV": 0.98, "0 to 0.3 eV": 0.79, "0 to 1.5 eV": 0.73}, "shares_at_the_fermi_level_percent": {"Nb 4d": 66, "V 3d": 16, "Au 5d": 4, "the rest": 14}, "states_at_the_fermi_level_per_eV_per_atom_of_its_element": {"Nb 4d": 0.79, "V 3d": 1.14, "Au 5d": 0.29}}, "structure": {"cell": {"a": 6.623, "b": 9.312, "c": 4.484}, "sites": [["Nb", "4e", 0.25, 0.25, 0], ["Nb", "4h", 0.2285, 0, 0.5], ["Nb", "4j", 0, 0.2531, 0.5], ["V", "2a", 0, 0, 0], ["Au", "2b", 0.5, 0, 0]], "relaxed_in": "r²SCAN", "starting_structure": "a calculated one from the Alexandria database"}, "ground_state": {"method": "r²SCAN", "program": "our DFT code", "energy_above_hull_meV_per_atom": 63, "magnetic_order": "ferromagnetic", "kind_of_order_is_decided_in_this_method": false}, "notes_on_the_results": {"notes": ["Within 1.5 eV of the Fermi level the density of states, per eV and atom and averaged over about 0.1 eV, is highest (1.45) at −0.60 eV. Within 1.5 eV of the Fermi level it is lowest (0.59) at +1.00 eV.", "The remaining notes are on the crystal's structure and ground state.", "The magnetic order is undecided, since the lowest states are too close to rank with confidence."]}, "run_times": {"this_property": ["Our DFT code, r²SCAN single point with density of states (8 atoms, 392 k-points, 2,160-point k-mesh for the density of states, spin-polarised): 87 s on 16 vCPUs (Intel Xeon)."]}}